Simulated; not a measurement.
{"formula": "Y6Bi3As2Te", "space_group": "C2/m", "property": "orbital make-up of the electronic states", "method": {"name": "r²SCAN+rVV10, with Löwdin's projections of the states", "program": "our DFT code", "known_error": "In our tests on 61 crystals, our DFT code and VASP agreed within 0.05 eV on a centre and 1 point on a share nine times in ten, but another choice of orbitals often changes a share by 10 to 60% of itself, and typically moves a centre by 0.1 eV, or by 0.3 for an early metal's d and 0.7 for a metal's p."}, "notes": ["Our DFT code projects the states on free atoms' orbitals, made orthogonal by Löwdin's method, and our own script averages over energy, so counts and shares are approximate.", "A shell's centre is the mean energy of the middle 80% of its filled states, over all its element's atoms, and its marks are the means around their 10% and 90% points. Its count includes its share of the bonds, so a formally empty shell has one too.", "Energies are from the Fermi level, and states are counted down to −17 eV. A shell may have gaps between its marks, so its centre is a mean and needn't be a level. Weight in a distant band can pull a mark far out, and the centre too.", "Densities of states are of both spins, and are converged to about 5%, except beside narrow peaks and in dips. Those at the Fermi level are averaged over about 0.1 eV, so beside a steep edge they take in its tail.", "The rest of the states lies in shells that aren't named, such as most elements' outer s, or in no orbital, as between the atoms. Most metals' empty p shells aren't projected on, so their neighbours' counts and shares take in part of that weight.", "The d shell of Y is wide enough to take in part of the neighbours' states, so its weight in the filled states and at the Fermi level can be too high.", "These states are calculated without spin–orbit coupling, which would split Bi 6p and Te 5p."], "structure": {"cell": {"a": 18.825, "b": 4.302, "c": 8.656, "beta": 103.34}, "sites": [["Y", "4i", 0.1714, 0, 0.6024], ["Y", "4i", 0.1725, 0, 0.0721], ["Y", "4i", 0.491, 0, 0.2419], ["Bi", "2a", 0, 0, 0], ["Bi", "4i", 0.3381, 0, 0.6673], ["As", "4i", 0.332, 0, 0.1656], ["Te", "2c", 0, 0, 0.5]], "relaxed_in": "r²SCAN+rVV10", "starting_structure": "a calculated one from the Alexandria database"}, "values": {"filled_shells": {"Y 4d": {"electrons_per_atom": 2.0, "centre_eV": null, "lower_mark_eV": null, "upper_mark_eV": -1.0}, "Bi 6s": {"electrons_per_atom": 1.6, "centre_eV": -11.08, "lower_mark_eV": -11.5, "upper_mark_eV": -10.5}, "Bi 6p": {"electrons_per_atom": 3.9, "centre_eV": -2.5, "lower_mark_eV": -4.1, "upper_mark_eV": -1.3}, "As 4s": {"electrons_per_atom": 1.5, "centre_eV": -11.09, "lower_mark_eV": -11.4, "upper_mark_eV": -10.7}, "As 4p": {"electrons_per_atom": 4.0, "centre_eV": -3.07, "lower_mark_eV": -4.2, "upper_mark_eV": -2.0}, "Te 5s": {"electrons_per_atom": 1.6, "centre_eV": -12.65, "lower_mark_eV": -12.8, "upper_mark_eV": -12.0}, "Te 5p": {"electrons_per_atom": 4.5, "centre_eV": -4.32, "lower_mark_eV": -5.2, "upper_mark_eV": -2.7}}, "states_at_the_fermi_level_per_eV_per_atom": 0.2, "mean_states_per_eV_per_atom_in_ranges_from_the_fermi_level": {"−1.5 to 0 eV": 0.21, "−0.3 to 0 eV": 0.17, "0 to 0.3 eV": 0.28, "0 to 1.5 eV": 0.46}, "shares_at_the_fermi_level_percent": {"Y 4d": 80, "Bi 6p": 9, "As 4p": 4, "Te 5p": 2, "the rest": 5}, "states_at_the_fermi_level_per_eV_per_atom_of_its_element": {"Y 4d": 0.32, "Bi 6s": 0.001, "Bi 6p": 0.075, "As 4s": 0.002, "As 4p": 0.044, "Te 5s": 0.002, "Te 5p": 0.048}}, "ground_state": {"method": "r²SCAN+rVV10", "program": "our DFT code", "energy_above_hull_meV_per_atom": 35, "magnetic_order": "none"}, "notes_on_the_results": {"notes": ["Part of Y 4d lies far down, among the s bands, which pull its lower mark down to −8.8 eV, and can pull its centre too, which comes out at −3.05 eV, so neither is given as a value.", "Within 1.5 eV of the Fermi level the density of states, per eV and atom and averaged over about 0.1 eV, is highest (0.73) at the upper end of that range. Within 1.5 eV of the Fermi level it is lowest (0.11) at −0.70 eV."]}, "run_times": {"this_property": ["Our DFT code, r²SCAN+rVV10 single point with density of states (12 atoms, 405 k-points, 2,048-point k-mesh for the density of states): 2.6 min on 16 vCPUs (AMD EPYC)."]}}